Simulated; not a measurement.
{"formula": "K3Ba2PuO6", "space_group": "C2/m", "property": "magnetic ground state among collinear orders", "method": {"name": "r²SCAN", "program": "dft", "known_error": "On compounds of Ce, Yb and the actinides in our tests, it told rightly whether a magnet has a net moment or is an antiferromagnet in 29 of 41, and gave moments to 30 of 43 that have no magnetic order."}, "notes": ["The moments are spins alone, and a site's is that within a sphere whose radius is about 0.4 of its atom's shortest bond.", "A label such as O1 counts that element's sites, in the structure's order.", "The values with spin–orbit coupling rest on a further run, with no atom moved and the spins started along c. All the others leave it out. A small change in an actinide's spin doesn't show that the coupling matters little.", "A partly filled 5f shell has several states in r²SCAN, and a calculation can end in one that is up to 0.1 eV per atom above the lowest, with another gap and another ranking of the magnetic orders.", "The moments on plutonium are the spins alone, without the orbital moment, which opposes the spin and is usually as large or larger. The real moments on plutonium, and their order, may be quite different, or they may vanish.", "The fillings of the 5f orbitals in these states weren't compared, so some of the difference between them may not be a coupling of the spins.", "r²SCAN puts the filled 5f levels of plutonium too high and the empty ones too low, so the real gap may be much wider than r²SCAN's, as it was by 1.5 to 2 eV in our tests of three dioxides."], "caution": "Some of these results are doubtful; see the notes after them.", "structure": {"cell": {"a": 6.551, "b": 11.392, "c": 6.543, "beta": 109.73}, "sites": [["K", "2a", 0, 0, 0], ["K", "4g", 0, 0.3426, 0], ["Ba", "4h", 0, 0.1674, 0.5], ["Pu", "2d", 0, 0.5, 0.5], ["O", "4i", 0.2874, 0, 0.6921], ["O", "8j", 0.2033, 0.3625, 0.6979]], "relaxed_in": "r²SCAN", "starting_structure": "a calculated one from the Alexandria database"}, "values": {"magnetic_order": "antiferromagnetic", "kind_of_order_is_decided_in_this_method": true, "net_moment_μB_per_formula_unit": 0.0, "site_moments_μB": {"Pu": [2.79, -2.79], "O1": [0.03, -0.03], "O2": [0.03, -0.03]}, "with_spin_orbit": {"sizes_of_spin_moments_μB": {"Pu": 2.59}}, "without_it_on_the_same_k_points": {"sizes_of_spin_moments_μB": {"Pu": 2.79}}, "list_of_orders": [{"order": "the ground state's order (spins opposed in all of the Pu–Pu pairs at 6.55 Å and half at 6.57 Å)", "energy_meV_per_magnetic_atom": -66}, {"order": "parallel spins", "energy_meV_per_magnetic_atom": 0}, {"order": "spins opposed in half of the Pu–Pu pairs at 6.55 Å and none at 6.57 Å", "energy_meV_per_magnetic_atom": 0.3}, {"order": "spins opposed in half of the Pu–Pu pairs at 6.55 Å and all at 6.57 Å", "energy_meV_per_magnetic_atom": 0.5}]}, "ground_state": {"method": "r²SCAN", "program": "dft", "energy_above_hull_meV_per_atom": 0}, "notes_on_the_results": {"notes": ["By their coarse meshes of k-points, the list's energies can be several meV off.", "Spins are opposed in all of the Pu–Pu pairs at 6.55 Å and in half at 6.57 Å. The spins form alternating (1 1 −1) layers, 4.8 Å apart. With its spins parallel, the net moment is 3.00 μB per formula unit, which counts the spin outside the spheres too.", "This is the lowest state found from seven collinear starts. The list's distances and energies, per Pu, are from rougher runs with fewer k-points, on the structure relaxed from parallel spins. With the full k-points, and relaxed only where that promised a gain, this state lies 67 meV per Pu below parallel spins. Relaxing this order promised next to no gain, so its structure is the one to which the parallel start relaxed. The list leaves out further states, from +0.5 up."]}}